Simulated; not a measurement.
{"fragment": "MoO2", "formula": "MoO2", "face": "hexagonal MoSi₂(10-11)", "about": "Part of a network of reactions for the thermal atomic layer deposition of MoSi2 on itself. The slab was cut from the crystal at rev-vdW-DF2's lattice (a = 4.612, c = 6.600 Å), and is 6.8 Å thick, with its lowest 45% of atoms held and Si outermost. In rev-vdW-DF2 it had the lowest surface energy, by only 0.7%, of 24 endings of 6 low-index faces that aren't polar, each in its smallest cell, at chemical potentials midway between those of the film's equilibria with its two neighbouring solids. In rev-vdW-DF2's tests of this slab with Cl, CO and an adatom, a finer k-mesh than the energies' moved an energy of adsorption by up to 0.02 eV (1.5%), a wider cell (where the site was the same) by 0.02 eV (1.3%), and more held layers by 0.03 eV (2.0%), where the percentages are of those energies' mean size. The solid MoSi2 of a cycle's reactions is the usual form, against which this one's static energy is +0.028 eV an atom in rev-vdW-DF2. The film is taken to be this form of the crystal, though it may grow in another, or be amorphous.", "method": "Plane-wave PAW DFT. rev-vdW-DF2 made the structures and vibrations, from starts that learned potentials proposed, and r²SCAN+rVV10, optB88-vdW and RPBE are single points on those structures. optB88-vdW is close kin to rev-vdW-DF2, so their agreement shows little, and RPBE has no dispersion, so it binds large fragments too weakly. A star marks what is adsorbed. Each fragment is alone in its cell on a clean face, where a film that grows is crowded and rough. Energies are electronic, with no zero-point energy unless they say so. The slab is Mo18Si42, with its lowest 27 atoms held, in a cell of 1.07 nm² by 22.5 Å, with a dipole correction. Its k-mesh is 2×2 shifted for structures and 3×3 for energies, which are extrapolated from a Gaussian smearing of 0.2 eV. Each energy had a search for lower electronic states. rev-vdW-DF2's also tested for a magnet, and the other methods have spin only where it found one. Free molecules and solids were relaxed in rev-vdW-DF2 too, in cells and meshes of their own, and each method has one cutoff for them and the slab. Atoms count as bonded within 1.22 times the sum of their covalent radii plus 0.1 Å, and hollows of different stacking aren't told apart. Wavenumbers are with the slab held still, so by the reduced mass the stretch of a bond to one of its atoms is too low, by up to about half where that atom is much the lighter.", "search": "The learned potential PET-MAD relaxed 112 starts, which were made by docking it at random sites. It then tried 64 changes to the lowest. Another learned potential relaxed 144 more starts. DFT relaxed 5 of the proposed structures.", "known_errors": ["Against 9 binding energies of H, O and small molecules on Ru, Rh and Ir, derived from measurements, the mean absolute error was 0.33 eV (29% of the mean size) in rev-vdW-DF2, 0.49 (43%) in r²SCAN+rVV10, 0.33 (29%) in optB88-vdW and 0.29 (25%) in RPBE. In rev-vdW-DF2, all of them were too strong. RPBE's error is mostly that of NH₃ and two alkanes, which it binds too weakly or not at all. In rev-vdW-DF2, 7 differences between them of over 0.2 eV (0.61 on average) were 25% off, and 100% had the right sign. So rev-vdW-DF2 missed our pass mark (0.2 eV and 25%, with differences under 50% off and 85% right in sign). Trends between faces are barely tested. No measured case had a halogen, a precursor or a large ligand, or was on Mo or a compound.", "In all 26 whole reactions that were checked against tabulated enthalpies (of metal halides, carbonyls and RuO₄), all four methods put the way from the gaseous precursor to the film too far uphill, by a mean 1.6 to 1.9 eV a molecule (47% to 57% of the mean size). Their spread doesn't show this error, and how it's shared among the steps is unknown.", "A random 75 early fragments were searched again, about three times as hard and from another seed. In rev-vdW-DF2 that found a state over 0.1 eV lower (3% of a mean formation energy) in 6 of them, by at most 0.8 eV. The larger ones among them had had about 50 to 65 starts on PET-MAD, where later ones have 112."], "first_starts_that_became_something_else_on_PET-MAD": {"MoO* + O*": 6}, "adsorption_energy_eV": {"reaction": "MoO2(g) → MoO2*", "unpaired_electrons_in_the_gas": 2, "rev-vdW-DF2": -6.02, "r²SCAN+rVV10": -6.22, "optB88-vdW": -6.05, "RPBE": -4.55, "range": "1.67 eV, 29% of their mean size (0.20 eV without RPBE)", "signs": "agree"}, "formation_energy_eV": {"reaction": "Mo(solid) + 2 H2O(g) → MoO2* + 2 H2(g)", "rev-vdW-DF2": -1.75, "r²SCAN+rVV10": -1.78, "optB88-vdW": -2.07, "RPBE": -0.97, "range": "1.10 eV, 67% of their mean size (0.32 eV without RPBE)", "signs": "agree"}, "desorption": {"about": "Whole, by detailed balance with an ideal gas, assuming that every collision sticks with no barrier, on 15 sites a nm². It may react sooner. The adsorbate's atoms vibrate harmonically on a rigid slab, with imaginary modes and those under 50 cm⁻¹ raised to that, which understates the entropy of what is loosely bound.", "°C": [200, 300, 400], "rev-vdW-DF2_zero_point_change_on_adsorbing_eV": 0.06, "free_energy_of_adsorption_at_10_Pa_eV": {"rev-vdW-DF2": [-4.52, -4.22, -3.93], "r²SCAN+rVV10": [-4.72, -4.42, -4.13], "optB88-vdW": [-4.55, -4.25, -3.95], "RPBE": [-3.05, -2.75, -2.45]}, "log10_rate_constant_per_s": {"rev-vdW-DF2": [-44.3, -33.3, -25.6], "r²SCAN+rVV10": [-46.5, -35.1, -27.1], "optB88-vdW": [-44.6, -33.5, -25.8], "RPBE": [-28.6, -20.4, -14.6], "range": [17.9, 14.7, 12.5], "range_without_RPBE": [2.2, 1.8, 1.5]}}, "in_rev-vdW-DF2": {"bonded": "Mo to 2 Mo and 3 Si; O to 1 Si; O to 1 Mo and 1 Si", "bonds_to_the_slab_Å": {"Mo1–Mo(s)": [2.37, 2.8], "Mo1–Si(s)": [2.5, 2.65, 2.9], "O2–Si(s)": [1.66], "O3–Si(s)": [1.7], "O3–Mo(s)": [2.18]}, "own_bonds_Å": {"Mo1–O2": 2.02, "Mo1–O3": 2.08}, "bader_charge_e": -1.82, "bader_charges_e": {"Mo1": 0.92, "O2": -1.37, "O3": -1.37}, "work_function_eV": {"clean": 5.07, "with_it": 5.0}, "d_band_centre_of_the_bonded_atoms_when_clean_eV": -0.19, "largest_move_of_a_slab_atom_Å": 0.43, "wavenumbers_cm-1": "140 173 223 234 341 380 470 586 625", "poses_and_their_eV_above_it_on_the_structures_mesh": [["Mo to 2 Mo and 3 Si; O to 1 Si; O to 1 Mo and 1 Si", 0.0], ["Mo to 2 Mo and 3 Si; O to 1 Mo and 1 Si; O to 1 Si", 0.2], ["Mo to 1 Mo and 4 Si; O to 1 Si (×2)", 0.56], ["Mo to 1 Mo and 4 Si; O to 1 Si", 0.9]], "structure_Å": "Mo1 0.00 0.00 0.49; O2 -1.10 -1.58 1.08; O3 -1.81 1.04 0.55; Mo(s) 0.45 -0.74 -1.72; Mo(s) -0.91 2.09 -1.14; Si(s) -1.86 -2.09 -0.30; Si(s) 1.62 1.71 -0.35; Si(s) 2.44 -0.99 0.16; Si(s) -3.39 0.60 0.11"}, "run_times": ["a search for a fragment's poses with the learned potential PET-MAD (63 atoms): 424 s on 16 vCPUs (AMD EPYC).", "relaxations with a learned potential, and not DFT (63 atoms): 21 s on one shared H100.", "rev-vdW-DF2 relaxation of a slab, 6 runs (60 to 63 atoms): 35 to 223 s each on 16 vCPUs (AMD EPYC, Intel Xeon).", "rev-vdW-DF2 single point on a slab, with a search for lower electronic states, 3 runs (60 to 63 atoms): 17 to 202 s each on 16 vCPUs (AMD EPYC).", "r²SCAN+rVV10 single point on a slab, with a search for lower electronic states, 2 runs (60 to 63 atoms): 61 to 118 s each on 16 vCPUs (AMD EPYC, Intel Xeon).", "optB88-vdW single point on a slab, with a search for lower electronic states, 2 runs (60 to 63 atoms): 23 to 101 s each on 16 vCPUs (AMD EPYC, Intel Xeon).", "RPBE single point on a slab, with a search for lower electronic states, 2 runs (60 to 63 atoms): 20 to 34 s each on 16 vCPUs (AMD EPYC, Intel Xeon).", "rev-vdW-DF2 force constants of an adsorbate by finite differences in the DFT code (63 atoms): 173 s on 16 vCPUs (AMD EPYC)."]}